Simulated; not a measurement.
{"material": "amorphous Si₄O₅N₂", "defect": "Zr in place of Si", "method": "These results are calculated by density functional theory, in the hybrid HSE06 unless a key names another functional. The film is modelled by 6 periodic cells, with no surface, which were chosen from 32 for a low energy, a wide gap and few dangling bonds. First learned NEP potentials quenched them from the melt at about 4 K/ps and a chosen density, with springs against gas molecules, and the learned PET-MAD-S 1.6 annealed those. r²SCAN then aged each by keeping whichever of over 100 local disturbances lowered it, and r²SCAN+rVV10 relaxed it to zero stress. Plain r²SCAN then relaxed its atoms once more. Each site is a random Si atom of a cell. The film only relaxes about the defect, and isn't melted or annealed with it, so an impurity that was there during growth may be bonded otherwise. Our plane-wave PAW DFT code relaxed each charge at fixed volume and spin, first in r²SCAN (500 eV) from distorted starts and from the neighbouring charges' structures, and then in HSE06 (450 eV) from the best of those, at the k-point (¼, ¼, ¼), with Γ too for the band edges. Spin–orbit coupling and zero-point motion are left out. Charged cells have Kumagai and Oba's correction, and vertical levels that of Gake et al., both in our own code, with the film's dielectric constants from perturbation theory in r²SCAN, at Γ in one to three of its cells.", "known_error": "In our tests, mostly on vacancies, H and main-group guests in oxides and nitrides, a site's thermodynamic level in HSE06 moved by 0.05 eV in VASP at the same structures (root mean square), by 0.2 in a cell four times as large, and by 0.2 with 60% more starts, which moved a mean of six sites by 0.1. Most hardly moved, and a few by 1 eV or more. Those starts moved HSE06's vertical levels by 0.4 eV, and formation energies in both HSE06 and r²SCAN by 0.2, apart from two sites in Si₃N₄. Where we compared them, HSE06's gaps of such cells lay from about 1.5 eV under measured ones (SiO₂ and AlN) to about 1 over (Nb₂O₅), so whether a level near an edge is in a real film's gap isn't settled.", "check_against_measurements": "We found no measured level of an identified defect in an amorphous nitride. In HSE06, eleven vertical levels in amorphous oxides were 0.9 eV from measured absorption, photoemission and detrapping energies (root mean square), which misses our bar of 0.6, though an absorption also has the attraction that these leave out. The error in a change was 1.2 eV, against 2.1 for predicting none. HSE06's thermodynamic levels in two silicate glasses failed against redox potentials in melts: under 80% of pairs were in order, and changes were worse than predicting none. A melt compensates each charge and these cells don't, and the errors follow the defect's charge, by about 1 eV for each unit.", "warnings": ["Some of these results are doubtful; see the notes after them."], "definitions": "A level is the Fermi level at which two relaxed charges are equal in energy, whatever barrier lies between them. A vertical level keeps the atoms of its first charge, and has no attraction between electron and hole. Each method's edges are its own highest filled and lowest empty levels of the same cell with nothing added. They can be tail states, and they and the film's own traps can lie on the miscoordinated atoms that a fast quench leaves. U is the level at which a charge gains an electron less that at which it loses one. It is given only at sites where every carrier is on or beside the defect, and the spin on the Zr changes in both steps with no bond between anions made or broken, so its mean needn't be the difference of the mean levels. A carrier counts as spread if under about half of it lies in a sphere of 15 atoms' volume. So small a cell can't hold a shallow, hydrogen-like state. A state with no unpaired electron is spin-restricted. Each method has its own state of each charge, which is the lowest that it found, except that one with a spread carrier has to be 0.7 eV lower to count, and one with a carrier trapped elsewhere 0.5 eV. Charges that weren't tried can be lower, as the film itself can trap further carriers. A bond is any contact within 0.45 Å of the covalent radii's sum that no third atom bridges at over 80°. Formation energies have the Fermi level at the method's own valence edge, and exchange atoms with ω-Zr and Si. They leave out what the glass itself gained, where undoing the defect shows a gain. If the Zr held all the change, its formal valence would be the charge plus 4.", "charges_tried": ["+1", "0", "−1"], "sites": 6, "levels": [{"charges": "+1/0", "above_valence_edge_in_hse06_ev": {"mean": 0.24, "standard_deviation": 0.18, "sites": 6}, "below_conduction_edge_in_hse06_ev": {"mean": 5.21, "standard_deviation": 0.39, "sites": 6}, "above_valence_edge_by_site_in_hse06_ev": [0.26, 0.02, 0.31, 0.05, 0.33, 0.49], "above_valence_edge_where_all_carriers_are_on_or_beside_the_defect_in_hse06_ev": {"mean": 0.26, "sites": 1}, "above_valence_edge_in_r2scan_ev": {"mean": -0.27, "standard_deviation": 0.12, "sites": 6}, "notes_on_hse06": ["At 5 of the 6 sites a carrier lies mainly on the film's atoms beyond the defect's first neighbours at charge +1, in a trap that the film has anyway or that the defect made.", "At 1 of the 6 sites the spin changes on the atoms beside the Zr, and hardly on the Zr itself."]}, {"charges": "0/−1", "above_valence_edge_in_hse06_ev": {"mean": 4.56, "standard_deviation": 0.87, "sites": 6}, "below_conduction_edge_in_hse06_ev": {"mean": 0.9, "standard_deviation": 0.64, "sites": 6}, "above_valence_edge_by_site_in_hse06_ev": [5.62, 3.77, 3.32, 5.18, 4.77, 4.69], "above_valence_edge_where_all_carriers_are_on_or_beside_the_defect_in_hse06_ev": {"mean": 5.19, "standard_deviation": 0.43, "sites": 3}, "above_valence_edge_in_r2scan_ev": {"mean": 3.81, "standard_deviation": 0.9, "sites": 6}, "notes_on_hse06": ["At 3 of the 6 sites a carrier lies mainly on the film's atoms beyond the defect's first neighbours at charge −1, in a trap that the film has anyway or that the defect made."]}], "vertical_levels": [{"from_charge": "+1", "to_charge": "0", "above_valence_edge_in_hse06_ev": {"mean": 1.49, "sites": 1}, "below_conduction_edge_in_hse06_ev": {"mean": 4.46, "sites": 1}, "above_valence_edge_by_site_in_hse06_ev": [1.49, null, null, null, null, null], "notes_on_hse06": ["At 5 of the 6 sites there is no value, as a carrier lay away from the defect, the orbital nearest the gap wasn't the defect's, the changed state wasn't found on it, or a calculation failed. The mean leaves such sites out."]}, {"from_charge": "0", "to_charge": "−1", "above_valence_edge_in_hse06_ev": {"mean": 5.93, "standard_deviation": 0.6, "sites": 4}, "below_conduction_edge_in_hse06_ev": {"mean": -0.51, "standard_deviation": 0.24, "sites": 4}, "above_valence_edge_by_site_in_hse06_ev": [6.61, null, 5.22, 6.18, 5.73, null], "notes_on_hse06": ["At 4 of the 6 sites it lies within the conduction band.", "At 2 of the 6 sites there is no value, as a carrier lay away from the defect, the orbital nearest the gap wasn't the defect's, the changed state wasn't found on it, or a calculation failed. The mean leaves such sites out."]}, {"from_charge": "−1", "to_charge": "0", "above_valence_edge_in_hse06_ev": {"mean": 3.59, "standard_deviation": 1.15, "sites": 3}, "below_conduction_edge_in_hse06_ev": {"mean": 1.96, "standard_deviation": 0.74, "sites": 3}, "above_valence_edge_by_site_in_hse06_ev": [4.42, null, null, 4.07, 2.28, null], "notes_on_hse06": ["At 3 of the 6 sites there is no value, as a carrier lay away from the defect, the orbital nearest the gap wasn't the defect's, the changed state wasn't found on it, or a calculation failed. The mean leaves such sites out."]}], "states_in_hse06": [{"charge": "+1", "sites_by_where_its_carriers_lie": {"some trapped elsewhere in the film": 5, "on or beside the defect": 1}, "sites_where_it_is_the_lowest_of_the_charges_tried_somewhere_in_the_gap": 6, "sites_by_unpaired_electrons": {"1": 6}, "sites_by_element_with_most_spin": {"N": 6}, "the_guests_spin_and_bonds_are_of": "the 1 of these sites with no carrier elsewhere", "spin_on_the_added_Zr_where_the_state_has_unpaired_electrons": {"mean": 0.0, "sites": 1}, "bonds_of_the_added_Zr": {"O": {"mean_number": 5.0, "mean_length_angstrom": 2.14}, "N": {"mean_number": 1.0, "mean_length_angstrom": 2.17}}, "formation_energy_in_r2scan_ev": {"mean": -0.01, "standard_deviation": 0.59, "sites": 6}}, {"charge": "0", "sites_where_it_is_the_lowest_of_the_charges_tried_somewhere_in_the_gap": 6, "sites_by_unpaired_electrons": {"0": 6}, "bonds_of_the_added_Zr": {"O": {"mean_number": 3.3, "mean_length_angstrom": 2.09}, "N": {"mean_number": 1.5, "mean_length_angstrom": 2.03}}, "formation_energy_in_r2scan_ev": {"mean": -0.28, "standard_deviation": 0.57, "sites": 6}}, {"charge": "−1", "sites_by_where_its_carriers_lie": {"on or beside the defect": 3, "some trapped elsewhere in the film": 3}, "sites_where_it_is_the_lowest_of_the_charges_tried_somewhere_in_the_gap": 6, "sites_by_unpaired_electrons": {"1": 6}, "sites_by_element_with_most_spin": {"Si": 4, "Zr": 2}, "the_guests_spin_and_bonds_are_of": "the 3 of these sites with no carrier elsewhere", "spin_on_the_added_Zr_where_the_state_has_unpaired_electrons": {"mean": 0.53, "standard_deviation": 0.25, "sites": 3}, "bonds_of_the_added_Zr": {"O": {"mean_number": 3.7, "mean_length_angstrom": 2.2}, "N": {"mean_number": 1.3, "mean_length_angstrom": 2.04}}, "formation_energy_in_r2scan_ev": {"mean": 3.53, "standard_deviation": 0.77, "sites": 6}}], "film": {"cells": 6, "atoms_in_a_cell": {"N": 20, "O": 50, "Si": 40}, "atoms_of_all_its_cells_by_number_of_bonds_in_r2scan": {"N": {"2": 3, "3": 117}, "O": {"2": 298, "3": 2}, "Si": {"3": 1, "4": 239}}, "density_in_r2scan_rvv10_g_per_cm3": 2.5, "static_dielectric_constant_in_r2scan": 4.69, "electronic_dielectric_constant_in_r2scan": 2.55, "gap_in_hse06_ev": 5.45, "gap_in_r2scan_ev": 4.48, "cells_found_to_trap_one_hole_stably_with_nothing_added_in_hse06": "6 of 6", "level_of_that_hole_above_valence_edge_in_hse06_ev": {"mean": 0.21, "standard_deviation": 0.18, "sites": 6}, "cells_found_to_trap_one_electron_stably_with_nothing_added_in_hse06": "6 of 6", "level_of_that_electron_above_valence_edge_in_hse06_ev": {"mean": 4.62, "standard_deviation": 0.86, "sites": 6}}, "notes_on_the_results": {"warnings": ["HSE06 often shares a hole between two O in silica, as at five of our six sites of Al there, where spin resonance finds it on one."]}, "run_times": ["a batch of r²SCAN relaxations in our DFT code, 69 runs (110 atoms): 12 to 568 s each on 16 vCPUs (AMD EPYC).", "a batch of r²SCAN single points in our DFT code, 6 runs (110 atoms): 8 to 16 s each on 16 vCPUs (AMD EPYC).", "a batch of HSE06 relaxations in our DFT code, 30 runs (110 atoms): 65 to 1,473 s each on 16 vCPUs (AMD EPYC, Intel Xeon).", "a batch of HSE06 single points in our DFT code, 11 runs (110 atoms): 26 to 335 s each on 16 vCPUs (AMD EPYC)."]}